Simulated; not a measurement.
{"series": "A molecule breaks one of a surface atom's bonds (the etchant: HF; the proton's relay: HF; the surface: β-Si₃N₄(0001) with 6.0 NH₂ and 6.0 NH per nm²; the site: 1; the atom's end groups: F; the atom's bonds to the solid: 3; the kind of bond: one to the solid)", "what_changes": "the bond", "about": "These values are gathered from the members' own records, and the series may have further members that aren't given here. A pair of members is compared in the methods that have both. The methods disagree on it if two put it in opposite orders, each by more than any stated margin, and it's otherwise too close to tell if one is within that margin. Signs are counted likewise. A percentage is null where the mean size is within the margin. Agreement between methods doesn't show that they're right.", "quantities": [{"quantity": "the largest rise on the whole way from the reactants to the products, any desorption included, in eV", "methods_and_checks": ["Plane-wave PAW DFT on slabs in the DFT code, with no zero-point terms. A learned potential proposed the structures, r²SCAN+rVV10 converged them, and any other method is a single point on those. Where 17 saddles from the same search were set against experiments, mostly for small molecules on silicon and metals, r²SCAN+rVV10's energy from the gas was off by 0.38 eV on average (70% of their mean size), and too low in 16. Against seven measured activation energies of eliminations from silanes, halodisilanes and germanes in the gas, r²SCAN+rVV10 with zero-point terms was off by 0.18 eV on average (8%), and missed our mark on the changes between like reactions (0.28 eV off, or about 100% of their mean size). On those molecules ωB97M-V (7%) and CCSD(T) (5%) met our marks. The highest step of one atom's removal didn't predict the measured activation energies of eight whole etches of Si and SiO₂, and missed our mark. Three of those, all by halogens or their atoms, had a stage for which no path to a stable product was found, and the other five were off by 0.8 eV on average (about 80%). RPBE has no dispersion term, so can put a state that dispersion binds, as it does a large adsorbed molecule, far too high. The methods' agreement is therefore also counted without it. A value “on a cluster” is a hybrid's on the slab, corrected to the named method on a cluster that is cut from it, and so isn't independent of that hybrid's."], "members": [{"member": "to *N (a back bond)", "note": "Its own record lists a doubt. In its adsorbed complex a proton is shared or has passed to a base. It includes the relay's own desorption. In r²SCAN+rVV10 its surface after the step lies 0.35 eV above the lowest product found, so a better way to the gas may need up to that much less.", "r²SCAN+rVV10": 1.73, "CCSD(T) on a cluster": 1.52, "HSE06-D3(BJ)": 1.77, "rev-vdW-DF2": 1.86, "RPBE": 1.93, "ωB97M-V": 1.55}, {"member": "to *NH (a back bond)", "note": "Its own record lists a doubt. The bond may stay as a dative one, so this is an addition across it. In its adsorbed complex a proton is shared or has passed to a base. It includes the relay's own desorption.", "r²SCAN+rVV10": 1.76, "CCSD(T) on a cluster": 1.64, "HSE06-D3(BJ)": 1.77, "rev-vdW-DF2": 1.79, "RPBE": 1.69, "ωB97M-V": 1.66}], "agreement": {"margin": 0.03, "all methods but CCSD(T) on a cluster and RPBE": {"on_each_member's_sign": {"agree": 2, "disagree": 0}, "on_each_pair's_order": {"agree": 0, "disagree": 1}}, "all methods": {"on_each_member's_sign": {"agree": 2, "disagree": 0}, "on_each_pair's_order": {"agree": 0, "disagree": 1}}, "HSE06-D3(BJ) against r²SCAN+rVV10": {"on_each_member's_sign": {"agree": 2, "disagree": 0}, "on_each_pair's_order": {"agree": 0, "disagree": 0, "too_close_to_tell": 1}, "mean_difference": 0.025, "mean_absolute_difference_as_percent_of_the_mean_size": 1.4, "mean_absolute_difference_in_changes_between_members_as_percent_of_their_mean_size": 100.0}, "rev-vdW-DF2 against r²SCAN+rVV10": {"on_each_member's_sign": {"agree": 2, "disagree": 0}, "on_each_pair's_order": {"agree": 0, "disagree": 0, "too_close_to_tell": 1}, "mean_difference": 0.08, "mean_absolute_difference_as_percent_of_the_mean_size": 4.6, "mean_absolute_difference_in_changes_between_members_as_percent_of_their_mean_size": 333.3}, "ωB97M-V against r²SCAN+rVV10": {"on_each_member's_sign": {"agree": 2, "disagree": 0}, "on_each_pair's_order": {"agree": 0, "disagree": 0, "too_close_to_tell": 1}, "mean_difference": -0.14, "mean_absolute_difference_as_percent_of_the_mean_size": 8.0, "mean_absolute_difference_in_changes_between_members_as_percent_of_their_mean_size": 266.7}, "CCSD(T) on a cluster against r²SCAN+rVV10": {"on_each_member's_sign": {"agree": 2, "disagree": 0}, "on_each_pair's_order": {"agree": 0, "disagree": 0, "too_close_to_tell": 1}, "mean_difference": -0.165, "mean_absolute_difference_as_percent_of_the_mean_size": 9.5, "mean_absolute_difference_in_changes_between_members_as_percent_of_their_mean_size": 300.0}, "RPBE against r²SCAN+rVV10": {"on_each_member's_sign": {"agree": 2, "disagree": 0}, "on_each_pair's_order": {"agree": 0, "disagree": 0, "too_close_to_tell": 1}, "mean_difference": 0.065, "mean_absolute_difference_as_percent_of_the_mean_size": 7.7, "mean_absolute_difference_in_changes_between_members_as_percent_of_their_mean_size": 900.0}}}, {"quantity": "the adsorption energy, in eV", "methods_and_checks": ["Plane-wave PAW DFT on slabs in the DFT code, with no zero-point terms. A learned potential proposed the structures, r²SCAN+rVV10 converged them, and any other method is a single point on those. Where 17 saddles from the same search were set against experiments, mostly for small molecules on silicon and metals, r²SCAN+rVV10's energy from the gas was off by 0.38 eV on average (70% of their mean size), and too low in 16. Against seven measured activation energies of eliminations from silanes, halodisilanes and germanes in the gas, r²SCAN+rVV10 with zero-point terms was off by 0.18 eV on average (8%), and missed our mark on the changes between like reactions (0.28 eV off, or about 100% of their mean size). On those molecules ωB97M-V (7%) and CCSD(T) (5%) met our marks. The highest step of one atom's removal didn't predict the measured activation energies of eight whole etches of Si and SiO₂, and missed our mark. Three of those, all by halogens or their atoms, had a stage for which no path to a stable product was found, and the other five were off by 0.8 eV on average (about 80%). RPBE has no dispersion term, so can put a state that dispersion binds, as it does a large adsorbed molecule, far too high. The methods' agreement is therefore also counted without it. A value “on a cluster” is a hybrid's on the slab, corrected to the named method on a cluster that is cut from it, and so isn't independent of that hybrid's."], "members": [{"member": "to *N (a back bond)", "note": "Its own record lists a doubt. In its adsorbed complex a proton is shared or has passed to a base.", "r²SCAN+rVV10": -1.72, "CCSD(T) on a cluster": -1.36, "HSE06-D3(BJ)": -1.58, "rev-vdW-DF2": -1.62, "RPBE": -1.04, "ωB97M-V": -1.46}, {"member": "to *NH (a back bond)", "note": "Its own record lists a doubt. The bond may stay as a dative one, so this is an addition across it. In its adsorbed complex a proton is shared or has passed to a base.", "r²SCAN+rVV10": -1.72, "CCSD(T) on a cluster": -1.36, "HSE06-D3(BJ)": -1.58, "rev-vdW-DF2": -1.62, "RPBE": -1.04, "ωB97M-V": -1.46}], "agreement": {"margin": 0.03, "all methods but CCSD(T) on a cluster and RPBE": {"on_each_member's_sign": {"agree": 2, "disagree": 0}, "on_each_pair's_order": {"agree": 0, "disagree": 0, "too_close_to_tell": 1}}, "all methods": {"on_each_member's_sign": {"agree": 2, "disagree": 0}, "on_each_pair's_order": {"agree": 0, "disagree": 0, "too_close_to_tell": 1}}, "HSE06-D3(BJ) against r²SCAN+rVV10": {"on_each_member's_sign": {"agree": 2, "disagree": 0}, "on_each_pair's_order": {"agree": 0, "disagree": 0, "too_close_to_tell": 1}, "mean_difference": 0.14, "mean_absolute_difference_as_percent_of_the_mean_size": 8.1, "mean_absolute_difference_in_changes_between_members_as_percent_of_their_mean_size": null}, "rev-vdW-DF2 against r²SCAN+rVV10": {"on_each_member's_sign": {"agree": 2, "disagree": 0}, "on_each_pair's_order": {"agree": 0, "disagree": 0, "too_close_to_tell": 1}, "mean_difference": 0.1, "mean_absolute_difference_as_percent_of_the_mean_size": 5.8, "mean_absolute_difference_in_changes_between_members_as_percent_of_their_mean_size": null}, "ωB97M-V against r²SCAN+rVV10": {"on_each_member's_sign": {"agree": 2, "disagree": 0}, "on_each_pair's_order": {"agree": 0, "disagree": 0, "too_close_to_tell": 1}, "mean_difference": 0.26, "mean_absolute_difference_as_percent_of_the_mean_size": 15.1, "mean_absolute_difference_in_changes_between_members_as_percent_of_their_mean_size": null}, "CCSD(T) on a cluster against r²SCAN+rVV10": {"on_each_member's_sign": {"agree": 2, "disagree": 0}, "on_each_pair's_order": {"agree": 0, "disagree": 0, "too_close_to_tell": 1}, "mean_difference": 0.36, "mean_absolute_difference_as_percent_of_the_mean_size": 20.9, "mean_absolute_difference_in_changes_between_members_as_percent_of_their_mean_size": null}, "RPBE against r²SCAN+rVV10": {"on_each_member's_sign": {"agree": 2, "disagree": 0}, "on_each_pair's_order": {"agree": 0, "disagree": 0, "too_close_to_tell": 1}, "mean_difference": 0.68, "mean_absolute_difference_as_percent_of_the_mean_size": 39.5, "mean_absolute_difference_in_changes_between_members_as_percent_of_their_mean_size": null}}}, {"quantity": "the reaction energy, in eV", "methods_and_checks": ["Plane-wave PAW DFT on slabs in the DFT code, with no zero-point terms. A learned potential proposed the structures, r²SCAN+rVV10 converged them, and any other method is a single point on those. Where 17 saddles from the same search were set against experiments, mostly for small molecules on silicon and metals, r²SCAN+rVV10's energy from the gas was off by 0.38 eV on average (70% of their mean size), and too low in 16. Against seven measured activation energies of eliminations from silanes, halodisilanes and germanes in the gas, r²SCAN+rVV10 with zero-point terms was off by 0.18 eV on average (8%), and missed our mark on the changes between like reactions (0.28 eV off, or about 100% of their mean size). On those molecules ωB97M-V (7%) and CCSD(T) (5%) met our marks. The highest step of one atom's removal didn't predict the measured activation energies of eight whole etches of Si and SiO₂, and missed our mark. Three of those, all by halogens or their atoms, had a stage for which no path to a stable product was found, and the other five were off by 0.8 eV on average (about 80%). RPBE has no dispersion term, so can put a state that dispersion binds, as it does a large adsorbed molecule, far too high. The methods' agreement is therefore also counted without it. A value “on a cluster” is a hybrid's on the slab, corrected to the named method on a cluster that is cut from it, and so isn't independent of that hybrid's."], "members": [{"member": "to *N (a back bond)", "note": "Its own record lists a doubt. In its adsorbed complex a proton is shared or has passed to a base. It's to the lowest product found, which is at another bond or site than the path. The path's own is +0.01 eV in r²SCAN+rVV10.", "r²SCAN+rVV10": -0.34, "CCSD(T) on a cluster": -0.2, "HSE06-D3(BJ)": -0.13, "rev-vdW-DF2": -0.18, "RPBE": 0.13, "ωB97M-V": -0.24}, {"member": "to *NH (a back bond)", "note": "Its own record lists a doubt. The bond may stay as a dative one, so this is an addition across it. In its adsorbed complex a proton is shared or has passed to a base.", "r²SCAN+rVV10": 0.05, "CCSD(T) on a cluster": 0.28, "HSE06-D3(BJ)": 0.2, "rev-vdW-DF2": 0.16, "RPBE": 0.65, "ωB97M-V": 0.21}], "agreement": {"margin": 0.03, "all methods but CCSD(T) on a cluster and RPBE": {"on_each_member's_sign": {"agree": 2, "disagree": 0}, "on_each_pair's_order": {"agree": 1, "disagree": 0}}, "all methods": {"on_each_member's_sign": {"agree": 1, "disagree": 1}, "on_each_pair's_order": {"agree": 1, "disagree": 0}}, "HSE06-D3(BJ) against r²SCAN+rVV10": {"on_each_member's_sign": {"agree": 2, "disagree": 0}, "on_each_pair's_order": {"agree": 1, "disagree": 0}, "mean_difference": 0.18, "mean_absolute_difference_as_percent_of_the_mean_size": 92.3, "mean_absolute_difference_in_changes_between_members_as_percent_of_their_mean_size": 15.4}, "rev-vdW-DF2 against r²SCAN+rVV10": {"on_each_member's_sign": {"agree": 2, "disagree": 0}, "on_each_pair's_order": {"agree": 1, "disagree": 0}, "mean_difference": 0.135, "mean_absolute_difference_as_percent_of_the_mean_size": 69.2, "mean_absolute_difference_in_changes_between_members_as_percent_of_their_mean_size": 12.8}, "ωB97M-V against r²SCAN+rVV10": {"on_each_member's_sign": {"agree": 2, "disagree": 0}, "on_each_pair's_order": {"agree": 1, "disagree": 0}, "mean_difference": 0.13, "mean_absolute_difference_as_percent_of_the_mean_size": 66.7, "mean_absolute_difference_in_changes_between_members_as_percent_of_their_mean_size": 15.4}, "CCSD(T) on a cluster against r²SCAN+rVV10": {"on_each_member's_sign": {"agree": 2, "disagree": 0}, "on_each_pair's_order": {"agree": 1, "disagree": 0}, "mean_difference": 0.185, "mean_absolute_difference_as_percent_of_the_mean_size": 94.9, "mean_absolute_difference_in_changes_between_members_as_percent_of_their_mean_size": 23.1}, "RPBE against r²SCAN+rVV10": {"on_each_member's_sign": {"agree": 1, "disagree": 1}, "on_each_pair's_order": {"agree": 1, "disagree": 0}, "mean_difference": 0.535, "mean_absolute_difference_as_percent_of_the_mean_size": 274.4, "mean_absolute_difference_in_changes_between_members_as_percent_of_their_mean_size": 33.3}}}]}